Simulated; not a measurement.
{"formula": "CuCrGeS4", "space_group": "Imma", "property": "effective masses", "method": {"name": "r²SCAN without spin–orbit coupling or phonons, as the bare bands' conductivity masses, averaged over each edge's carriers at 300 K", "program": "The DFT code and BoltzTraP2 26.3.1", "known_error": "We have no test on magnets, whose masses depend strongly on the functional."}, "notes": ["A carrier's mass is the harmonic mean over directions.", "The distance to the next band is the least at one k-point, among the states within 0.1 eV of the edge.", "The moments are held in their order, which a real crystal may have lost at 300 K. Another order, even of nearly the same energy, can halve or double a heavy mass.", "The remaining notes are on the crystal's structure and ground state.", "r²SCAN can choose the wrong magnetic order, or give one to a crystal that really has none."], "caution": "Some of these results are doubtful; see the notes after them.", "structure": {"cell": {"a": 7.017, "b": 7.063, "c": 9.866}, "sites": [["Cu", "4e", 0, 0.25, 0.6314], ["Cr", "4c", 0.25, 0.25, 0.25], ["Ge", "4a", 0, 0, 0], ["S", "8h", 0, 0.0179, 0.2426], ["S", "8i", 0.2396, 0.25, 0.0072]], "relaxed_in": "r²SCAN", "starting_structure": "a calculated one from the Alexandria database"}, "values": {"electron_mass_mₑ": 0.72, "electron_masses_by_direction_mₑ": {"along c": 0.57, "along b": 0.74, "along a": 0.96}, "electron_density_of_states_mass_mₑ": 0.69, "effective_density_of_conduction_states_at_300_K_per_cm3": 1.4e+19, "distance_to_the_next_conduction_band_of_its_spin_eV": 0.18, "hole_mass_mₑ": 0.94, "hole_masses_by_direction_mₑ": {"along a": 0.64, "along c": 1.1, "along b": 1.4}, "hole_density_of_states_mass_mₑ": 1.2, "effective_density_of_valence_states_at_300_K_per_cm3": 3.5e+19, "distance_to_the_next_valence_band_of_its_spin_eV": 0.0}, "ground_state": {"method": "r²SCAN", "program": "dft", "energy_above_hull_meV_per_atom": 0, "magnetic_order": "antiferromagnetic"}, "notes_on_the_results": {"notes": ["The gap of these bands, 0.30 eV, is well under HSE06's, 0.78, but HSE06 can overstate the gaps of such compounds, so either may be the nearer.", "The real crystal may be a metal, without these band edges.", "The magnetic cell is twice as large as the crystal's primitive cell. That folds the bands, so the next band can be the same one, brought from another wavevector.", "The remaining notes are on the crystal's structure and ground state.", "Without a U, the gap in r²SCAN of a compound with moments on an open d shell can be several times too narrow."]}, "run_times": {"this_property": ["r²SCAN single point with band energies, 6 runs (28 atoms, 90 k-points, spin-polarised): from 29 s (bands at 30 k-points) to 2.0 min (bands at 320 k-points) on 16 vCPUs (AMD EPYC), summing to 8.7 min.", "BoltzTraP2, band interpolation and Boltzmann transport (28 atoms, 14 bands, 665 irreducible k-points): 16 s on 4 vCPUs (Intel Xeon).", "Together these used 2.3 vCPU-hours."]}}